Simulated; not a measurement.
{"formula": "CuGaF6", "space_group": "R-3", "property": "band gap", "method": {"name": "HSE06, without phonons or spin–orbit coupling", "program": "dft", "known_error": "In our tests on 44 magnetic insulators of 3d metals, HSE06 missed the measured gap, mostly an edge of absorption, by 0.7 eV on average, and was usually too wide."}, "notes": ["Whether the gap is direct is judged in the zone of the magnetic cell, which is twice as large as the crystal's primitive cell and folds its bands.", "Excitations within a partly filled d shell can absorb light far below this gap.", "The remaining notes are on the crystal's structure and ground state.", "r²SCAN can choose the wrong magnetic order, or give one to a crystal that really has none."], "structure": {"cell": {"a": 4.853, "c": 13.079}, "sites": [["Cu", "3a", 0, 0, 0], ["Ga", "3b", 0, 0, 0.5], ["F", "18f", 0.0009, 0.3669, 0.7501]], "relaxed_in": "r²SCAN", "starting_structure": "a calculated one, made by putting other elements into a structure from the Materials Project or the Crystallography Open Database and relaxing it with the learned potential PET-OMat"}, "values": {"band_gap_eV": 3.9, "gap_type": "direct", "least_direct_gap_eV": 3.9}, "ground_state": {"method": "r²SCAN", "program": "dft", "energy_above_hull_meV_per_atom": 21, "band_gap_eV": 2.04, "magnetic_order": "antiferromagnetic"}, "run_times": {"this_property": ["HSE06 single point with band energies (16 atoms, 49 k-points, bands at 3 k-points, spin-polarised): 49 s on 16 vCPUs (AMD EPYC)."]}}